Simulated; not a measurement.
{"formula": "C8H9IO2", "space_group": "Cmc2_1", "property": "effective masses", "method": {"name": "r²SCAN+rVV10 without spin–orbit coupling or phonons, as the bare bands' conductivity masses, averaged over each edge's carriers at 300 K", "program": "The DFT code and BoltzTraP2 26.3.1"}, "notes": ["A carrier's mass is the harmonic mean over directions.", "The distance to the next band is the least at one k-point, among the states within 0.1 eV of the edge.", "Spin–orbit coupling on its heavy atoms can change the masses markedly.", "Coordinates of k are in the reciprocal axes of the conventional cell.", "The remaining notes are on the crystal's structure and ground state.", "In a crystal of molecules, the gap in r²SCAN+rVV10 was typically 35 to 45% narrower than by G₀W₀ in our tests."], "values": {"electron_mass_mₑ": 3.5, "electron_masses_by_direction_mₑ": {"along b": 2.5, "along a": 3.2, "along c": 7.0}, "electron_density_of_states_mass_mₑ": 3.9, "effective_density_of_conduction_states_at_300_K_per_cm3": 1.9e+20, "conduction_bottom_at": "Γ", "distance_to_the_next_conduction_band_eV": 0.0, "hole_mass_mₑ": 3.0, "hole_masses_by_direction_mₑ": {"along c": 1.9, "along a": 3.2, "along b": 5.9}, "hole_density_of_states_mass_mₑ": 3.1, "effective_density_of_valence_states_at_300_K_per_cm3": 1.4e+20, "valence_top_at": "zone-boundary point k = (1, 0, 0)", "distance_to_the_next_valence_band_eV": 0.12}, "structure": {"cell": {"a": 12.228, "b": 8.505, "c": 8.248}, "sites": [["C", "4a", 0, 0.0546, 0], ["C", "4a", 0, 0.2913, 0.2306], ["C", "8b", 0.0991, 0.1129, 0.0556], ["C", "8b", 0.0996, 0.2327, 0.1718], ["C", "8b", 0.2069, 0.2611, 0.669], ["H", "4a", 0, 0.0381, 0.4098], ["H", "8b", 0.1429, 0.1951, 0.7302], ["H", "8b", 0.1752, 0.0666, 0.0087], ["H", "8b", 0.2021, 0.2421, 0.5383], ["H", "8b", 0.1975, 0.3862, 0.6957], ["O", "8b", 0.1919, 0.2972, 0.2322], ["I", "4a", 0, 0.4639, 0.4115]], "relaxed_in": "r²SCAN+rVV10", "starting_structure": "a measured one from the Crystallography Open Database"}, "ground_state": {"method": "r²SCAN+rVV10", "program": "dft", "energy_above_hull_meV_per_atom": 241, "magnetic_order": "none"}, "notes_on_the_results": {"notes": ["The remaining notes are on the crystal's structure and ground state.", "Its volume ends 7% smaller than in the measured structure from which it began. The calculation leaves out thermal and zero-point expansion."], "on_the_method": {"known_error": "We have no test on crystals of molecules or on bands as narrow as its electrons' and holes', whose masses depend strongly on the functional, and whose real carriers often hop as small polarons."}}, "run_times": {"this_property": ["r²SCAN+rVV10 single point with band energies, 5 runs (40 atoms, 3×3×3 k-mesh): from 10 s (bands at 32 k-points) to 2.5 min (bands at 320 k-points) on 16 vCPUs, summing to 4.7 min.", "BoltzTraP2, band interpolation and Boltzmann transport (40 atoms, 8 bands, 362 irreducible k-points): 3 s on 4 vCPUs (AMD EPYC).", "Together these used 75 vCPU-minutes."]}}